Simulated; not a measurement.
{"film": "amorphous In–Ga–Zn oxide (In:Ga:Zn = 2:3:1)", "defect": "a proton", "series": "Protons in whole cells of amorphous In–Ga–Zn oxides, from film to film", "method": "Plane-wave PAW DFT in our DFT code, at the one k-point (¼, ¼, ¼) and at the film's own fixed lattice. r²SCAN found the structures, with the middle of a smooth cutoff at 330 eV in the searches and then at 540 eV. HSE06, DD-PBE0 and HISS are single points at those structures, at 510 eV. DD-PBE0 has 1/ε∞ = 0.282 of exact exchange, by the film's calculated ε∞, and HISS is a double range-separated hybrid. An even number of electrons was relaxed without spin, and then tested for a lower magnetic state in r²SCAN, but not in the hybrids. \"HSE06, relaxed\" has each structure converged again in HSE06. The search alone was at the k-point (½, ½, ½). A site is named by the metals about its O in the perfect film. The proton was relaxed from three starts on every O, and from more on the lower ones, with no anneal of the film. The hydride was relaxed in holes throughout the cell, and again about the lowest. A minimum or a hop wasn't kept if its atoms that move over 0.5 Å are 20 or more, and form a chain across the cell, and so join their own images. A glass can relax for good when it's disturbed. So at low or limiting minima the defect was undone and the film relaxed, and any gain of over 0.05 eV was added back there, and at each minimum that is nearer to that film than to the first. That test can miss a gain, so a low site may still owe some of its depth to one. It can also find a gain that a form hadn't taken, which puts that form too high. At −1, H was also searched throughout the cell as a hydroxyl beside two electrons that metals trap, mostly by drawing two metals together as the O between them made way. That search was at (¼, ¼, ¼), and passed over any form whose undoing left the glass itself lower. Each such form has its own correction for images. It had no hops, so how fast it arises is unknown. The table's energies are r²SCAN single points at 540 eV on the search's structures. An O's lowest minimum may also be one that the search for hops came upon, and the low sites were searched hardest. The cell's lowest were relaxed again at 540 eV. A linear fit of ours, of the hybrids' energies to interatomic distances, then picked any further minima of charge +1 that a hybrid might put under the lowest, and up to three of those were converged too. One was passed over if it lay in another relaxed film, or if its own or a neighbour's undoing showed a gain in r²SCAN, or by that fit one of over half its depth in a hybrid. No value is the fit's. A formation energy has the Fermi level at the same method's conduction edge, with the atoms at rest, counts O from ½O₂ and H from ½H₂, and has Kumagai and Oba's correction for a charge's images, as the mean over the cell's converged structures at that charge. The level is the Fermi level at which the lowest forms that were found at the two charges tie, wherever they lie in the cell. It's counted from that edge, so one in the gap is negative. Lengths, charges and harmonic wavenumbers are r²SCAN's. In, Ga and Zn count as bonded to O within 2.65, 2.35 and 2.5 Å, and to H within 2.45, 2.2 and 2.25. A bond to O is broken or made if it passes that by 0.15 Å on both sides.", "film's_making": "The film is modelled by 8 cubic, periodic and stoichiometric cells of 174 atoms, with no surface and no hydrogen of their own. A learned potential cooled each from a melt, at 10 K/ps from 1,900 to 700 K, at no pressure. r²SCAN relaxed the cells to zero pressure, though a cube keeps a shear stress of about 1 GPa, and aged them: it put a vacancy (neutral, and +2) or a proton at each O, or a hydride beside each metal atom, relaxed, undid that and relaxed again, and kept any form that was over 0.04 eV lower with no O–O or metal–metal bond. A wider search can still find lower ones. A sputtered or ALD film isn't made so, and its structure may differ.", "known_errors": "In six cells of different compositions, r²SCAN's search for the proton went on with more starts at every O and about 70% more hops, which lowered the lowest site in one, by 0.06 eV. An anneal by a learned potential, of 32 ps at up to 900 K, then led to a deeper site in two, by 0.12 and 0.18 eV (9 and 15% of the long-range barrier), or in all six, by up to 0.5, if changes that span the cell count. None of those cells was of lowered density. Some of a site's depth in a hybrid may be a gain of the film's that r²SCAN lacks. The remaining tests were of defects at single sites in such films. Forms in five compositions were relaxed again in cells eight times as large, in r²SCAN at the lower cutoff and with no new search. Some bare vacancies then gave their electrons to the band, and fell by 0.4 to 1.5 eV (30% of r²SCAN's gap or more), so the small cell can hold forms that a film wouldn't. They were all three neutral ones whose filled level lay within 0.3 eV of the conduction edge, three of 13 from there to 0.7, and seven of nine at +1 within 0.6, but none of 13 deeper forms. With electrons kept at the defect, 39 levels moved by 0.05 eV (root mean square; 4% of that gap), and 81 formation energies by 0.06, but 20 others, in which more than five atoms move over 0.5 Å, by 0.18 (15%). At the same structures, 16 r²SCAN levels differed in VASP by 0.04 eV, and 40 formation energies by 0.07 (root mean squares; 3 and 5% of the gap). From each method's conduction edge, 29 levels lay on average 0.57 eV higher in r²SCAN than in the RPA with G₀W₀'s edge, and 0.40 higher in HSE06 (19 and 14% of G₀W₀'s gap). DD-PBE0's and HISS's differed from the RPA's by 2 and 5% of it (root mean squares), though their gaps are 17% wider. Those tests were made before the hydroxyl was searched at −1. With about twice the starts its energy stayed within 0.05 eV at 17 of 24 sites, fell at six, by up to 0.3 eV (about 25% of r²SCAN's gap), and rose at one, by 0.4. A site then also starts from the whole cell's other minima, which lowered about one in eight, by a median of 0.3 eV and up to 1.2. Others may be missed by as much. In cells eight times as large, 20 forms with two electrons trapped beside one H were relaxed again too. Five of the nine whose filled level lay over r²SCAN's conduction edge or within 0.3 eV of it gave them to the band, but none of 11 deeper ones. With their electrons kept, their levels moved by 0.05 eV (root mean square; 3% of r²SCAN's gap). With the hydroxyl, 13 r²SCAN levels differed in VASP by 0.02 eV (2% of the gap), and 11 lay on average 0.57 eV over the RPA's, HSE06's 0.36 over, DD-PBE0's 0.04 under and HISS's 0.06 over (19, 12, 1 and 2% of G₀W₀'s gap). The correction for images puts its whole charge at the H, which by a model of two point charges lowers its level by about 0.02 eV.", "lab_check": "We found no measured thermodynamic level or formation energy of this defect in an amorphous film, so those and their trends with composition are unchecked. r²SCAN and HSE06 make H a shallow donor in crystalline ZnO, In₂O₃ and β-Ga₂O₃, as H or muonium is observed to be, while DD-PBE0 and HISS put its (+1/−1) level 0.3 eV under β-Ga₂O₃'s conduction edge. In dense amorphous InGaZnO₄ each method makes the lowest H⁺ stabler than the lowest H⁻ up to the conduction edge, in all eight cells, and in HSE06 no neutral atom was stable at any of 58 sites, as measured carriers and muons imply. A hydroxyl beside two trapped electrons, which was searched after that check, is stabler than the cell's lowest H⁺ at the edge in one of them in DD-PBE0 and HISS, and in none in r²SCAN or HSE06. With no bar set, H⁻'s filled level there (at the 50 or so sites where it stood out from the valence band) was on average 27% shallower in HSE06 than a measured state that grows with H but may be OH's, and 3 to 6% deeper in HISS and DD-PBE0. Five of hydrogen's harmonic wavenumbers in crystalline ZnO and In₂O₃ were 5.3% from measured ones in r²SCAN (root mean square, with the stretches' anharmonicity taken out), which just misses our bar of 5%. HSE06's gap of amorphous InGaZnO₄ is 21% under measured ones, and DD-PBE0's and HISS's are 8 to 9% over.", "cell": {"name": "cell 5", "atoms": "In24 Ga36 Zn12 O102", "side_Å": 12.95, "film's_density_g/cm³": 5.81, "defects_per_cm³": "5e+20"}, "table_in_r²SCAN": {"columns": "the O and its metals; and at its lowest minimum, H's distances to that O and to the next in Å, the furthest move of an atom of the film in Å, and the energy. Energies are in eV, over the table's lowest.", "rows": ["72 InGa2 0.985 1.68 0.4 0.94", "73 Ga3 0.962 2.43 1.0 0.81", "74 InGa2 0.997 1.80 0.7 1.08", "75 InGaZn 1.000 1.77 0.8 1.09", "77 InGa2 0.986 2.04 0.6 0.72", "78 InGa2Zn 1.062 1.41 0.8 1.10", "79 In3Ga 0.993 1.71 0.7 0.69", "80 In2Ga 1.049 1.47 0.3 1.37", "81 In3 0.994 1.77 0.5 0.70", "83 InGa2Zn 1.023 1.53 0.3 1.60", "84 Ga3 0.980 1.81 1.1 0.83", "85 In4 0.988 1.89 0.5 1.59", "86 InGa2 0.967 2.43 0.2 1.10", "87 In2GaZn 1.002 1.66 0.5 0.29", "88 InGaZn 0.984 1.67 0.7 0.08", "89 Ga3 0.979 1.74 0.5 1.04", "90 Ga2Zn2 0.970 2.13 1.5 0.64", "91 In2Ga 0.979 2.02 0.6 1.17", "92 In2GaZn 0.978 1.90 0.7 0.92", "93 In2Ga 0.973 2.23 0.3 1.02", "94 Ga3 1.005 1.72 0.6 1.59", "95 InGa2Zn 0.985 1.80 0.5 0.74", "96 InGaZn2 0.980 1.83 0.5 0.88", "97 In2GaZn 0.971 2.26 0.9 1.08", "98 In3 0.969 2.46 0.3 0.81", "99 InGa2 0.967 2.63 1.3 1.33", "100 In2Ga2 0.983 1.73 1.8 0.57", "101 In2Ga2 1.001 1.65 0.4 1.82", "102 InGa2 0.998 1.70 2.0 0.82", "103 Ga2 0.982 1.82 0.4 0.60", "104 In2Ga2 0.977 1.96 0.6 1.18", "105 In2GaZn 0.976 2.22 1.1 1.87", "106 In3Ga 0.979 2.41 0.6 1.34", "107 Ga2Zn 0.988 2.06 0.3 1.72", "108 Ga2Zn 0.994 1.77 1.2 1.17", "109 InGa2 1.012 1.72 0.4 1.09", "110 In2Zn 0.975 1.97 0.6 0.84", "111 Ga3Zn 0.988 1.76 0.4 1.68", "112 InGaZn 0.981 1.90 1.6 0.90", "113 InGa2 0.984 2.06 2.0 1.09", "114 InGa2 1.023 1.51 0.4 1.14", "115 InGa2 0.992 1.75 0.4 1.15", "116 InGa2 0.969 2.62 0.3 0.71", "117 InGa3 0.982 2.07 0.5 2.07", "118 InGa2Zn 1.001 1.65 1.2 0.82", "119 InGa2 1.004 1.69 0.5 1.46", "120 InGaZn 0.989 1.82 0.4 0.16", "121 GaZn2 0.972 2.47 0.8 0.79", "122 InGa2 0.973 1.88 0.9 1.30", "123 In2GaZn 0.988 1.68 1.3 0.97", "124 In2Zn2 0.973 2.17 1.7 0.33", "125 In2Zn 0.978 1.98 0.3 1.15", "126 In3Zn 0.986 1.94 0.5 1.63", "127 Ga2 0.996 1.72 0.6 0.56", "128 Ga2Zn 0.987 1.78 1.9 0.87", "129 Ga2Zn 0.975 2.21 0.7 0.98", "130 In3Ga 1.005 1.56 0.4 1.22", "131 InGa2Zn 1.006 1.62 0.5 0.52", "132 Ga2Zn 0.989 1.96 0.4 1.32", "133 In2GaZn 0.982 1.80 0.5 0.00", "134 InGa2 0.979 2.35 1.1 1.29", "135 Ga3 0.974 2.19 0.3 1.29", "137 GaZn3 0.993 1.90 0.9 1.53", "138 InGaZn 0.990 1.74 1.2 0.29", "140 In2Ga 0.996 1.69 0.4 1.21", "141 In3Zn 0.971 2.22 0.4 0.92", "142 InGa2 0.988 1.81 0.3 1.57", "143 InGa3 0.983 1.72 1.5 1.43", "144 InGa2Zn 0.980 1.86 1.1 0.90", "145 In2Ga 0.972 2.46 0.3 1.15", "146 InGa2 0.970 2.42 0.3 0.83", "147 In3Ga 1.011 1.54 0.4 1.52", "148 In3Ga 0.988 1.78 0.5 0.98", "150 InGaZn 0.984 1.94 0.5 0.44", "151 InGa2Zn 0.976 2.15 1.1 1.29", "152 InGaZn2 1.062 1.49 0.7 1.37", "153 InGa2 0.968 2.37 0.5 1.48", "154 Ga2Zn 1.022 1.53 0.5 1.10", "155 In4 0.996 1.58 0.3 1.10", "156 Ga2Zn 0.977 2.23 0.4 1.13", "157 In2Ga2 0.973 2.11 0.5 1.25", "158 InGa2 0.995 1.62 0.8 0.81", "159 Ga3 0.986 1.88 0.4 1.42", "160 InGaZn2 0.991 1.71 1.0 1.35", "161 Ga3 0.974 2.23 0.4 1.59", "162 In2Ga 0.972 2.13 0.3 1.08", "163 In2Ga 0.998 1.65 0.3 1.08", "164 InGaZn2 1.019 1.62 0.7 1.17", "165 In4 0.979 1.99 0.8 1.51", "166 In3Ga 0.993 1.67 1.2 0.62", "167 In3Zn 0.971 2.08 1.4 0.97", "168 In3 0.986 1.79 0.5 0.94", "169 InGaZn 0.983 2.02 0.4 1.42", "170 In2Ga 1.018 1.59 1.2 0.95", "171 In2Ga2 0.987 1.66 0.5 0.93", "172 InGa2Zn 0.973 2.53 0.7 2.20", "173 In2Ga 0.975 1.97 2.0 0.86"], "mean_eV": 1.07, "standard_deviation_eV": 0.41, "mean_by_metals_eV": {"InGaZn": "0.63 at 7 sites", "In3": "0.82 at 3 sites", "In2GaZn": "0.85 at 6 sites", "In3Ga": "1.06 at 6 sites", "In2Ga": "1.10 at 9 sites", "InGa2": "1.11 at 18 sites", "InGa2Zn": "1.15 at 8 sites", "In2Ga2": "1.15 at 5 sites", "In3Zn": "1.18 at 3 sites", "Ga2Zn": "1.18 at 7 sites", "InGaZn2": "1.19 at 4 sites", "Ga3": "1.22 at 7 sites", "In4": "1.40 at 3 sites"}}, "O_on_which_no_minimum_was_kept": {"Ga3": 2, "Ga2Zn": 1, "InGa2": 1, "In2Ga": 1}, "cell's_gap_eV": {"r²SCAN": 1.56, "HSE06": 2.67, "DD-PBE0": 3.69, "HISS": 3.62, "HSE06, relaxed": 2.74}, "lowest_at_charge_+1": [{"site": "O 133 (In2GaZn)", "its_metals_in_the_perfect_film_(and_how_many_O_each_has)": "Ga at 1.89 Å (4 O), Zn at 2.11 Å (5 O), In at 2.19 Å (6 O), In at 2.43 Å (5 O)", "hydrogen_is": "a hydroxyl", "hydrogen": [{"nearest_O_Å": 0.982, "next_O_Å": 1.8, "between_those_O_Å": 2.76, "nearest_O's_metals": "Ga at 1.91 Å (4 O), In at 2.26 Å (5 O), Zn at 2.44 Å (5 O)", "Bader_charge_e": 0.61}], "H's_wavenumbers_cm⁻¹": [3366, 1103, 819], "film's_change": {"furthest_move": "In by 0.51 Å", "move_over_0.5_Å": "1 In", "bonds_broken": "1 In–O", "bonds_made": "1 In–O"}, "atoms_within_3.5_Å_xyz": "H 0.00 0.00 0.00; O 0.72 0.22 0.63; O -1.54 -0.16 -0.91; Ga 2.45 0.15 -0.17; In -2.45 0.39 0.96; O -1.52 -1.19 1.93; In 1.22 -1.31 2.22; O 0.60 -2.73 0.79; Zn 0.33 1.89 2.38; O -1.52 2.23 1.42; O -0.28 2.75 -1.33; Ga -1.81 -1.84 -1.70; In -1.68 1.47 -2.26; O 2.69 -1.39 -1.21; O 2.67 1.50 -1.33", "formation_energy_eV": {"r²SCAN": -1.31, "HSE06": -1.08, "DD-PBE0": -0.66, "HISS": -0.66, "HSE06, relaxed": -1.06}}, {"site": "O 88 (InGaZn)", "its_metals_in_the_perfect_film_(and_how_many_O_each_has)": "Ga at 1.83 Å (5 O), Zn at 2.09 Å (5 O), In at 2.10 Å (6 O)", "hydrogen_is": "a hydroxyl", "hydrogen": [{"nearest_O_Å": 0.984, "next_O_Å": 1.67, "between_those_O_Å": 2.65, "nearest_O's_metals": "Ga at 1.90 Å (5 O), In at 2.09 Å (6 O)", "Bader_charge_e": 0.63}], "H's_wavenumbers_cm⁻¹": [3268, 1132, 813], "film's_change": {"furthest_move": "O by 0.67 Å", "move_over_0.5_Å": "2 O", "bonds_broken": "1 In–O, 1 Ga–O and 2 Zn–O"}, "atoms_within_3.5_Å_xyz": "H 0.00 0.00 0.00; O -0.63 0.45 0.60; O 1.18 -0.59 -1.03; O -0.03 -2.32 0.85; Ga -2.42 0.82 0.07; Ga 1.64 -1.97 0.17; Ga 1.99 1.09 -1.31; Zn -1.60 -2.19 -0.42; In -0.34 1.00 2.60; O -2.46 -0.55 -1.25; O 0.83 2.49 -1.03; Zn 0.03 -0.83 -2.72; O -0.47 1.10 -3.10; Ga -0.77 2.58 -1.97; O -0.55 -2.61 -2.07; O 1.91 0.77 2.70; O -2.36 2.18 -1.16", "formation_energy_eV": {"r²SCAN": -1.23, "HSE06": -1.1, "DD-PBE0": -0.7, "HISS": -0.87, "HSE06, relaxed": -1.07}}], "lowest_H⁻_at_charge_−1,_from_177_starts": [{"hydrogen_is": "H on metal", "hydrogen": [{"nearest_O_Å": 2.338, "its_metals": "Ga at 1.62 Å (5 O), Zn at 1.68 Å (4 O)", "Bader_charge_e": -0.43}], "H's_wavenumbers_cm⁻¹": [1874, 947, 766], "film's_change": {"furthest_move": "Zn by 0.37 Å", "bonds_broken": "1 Zn–O"}, "atoms_within_3.5_Å_xyz": "H 0.00 0.00 0.00; Ga 0.11 0.77 -1.42; Zn -0.47 -1.46 0.70; O -1.16 0.23 2.02; O 2.24 0.14 -1.14; O 0.20 -1.25 -2.17; O -1.85 1.17 -1.29; O 1.51 0.53 2.10; O 1.22 -2.43 0.28; O 0.25 2.61 -0.86; Ga 2.67 0.77 0.61; Ga 1.95 -1.88 -1.31; O -1.66 -2.67 -0.48; Ga 0.18 1.63 2.81; O -0.49 -2.31 2.48; O 0.45 1.13 -3.23; Ga -1.36 -2.26 -2.24", "formation_energy_eV": {"r²SCAN": 0.82, "HSE06": 0.65, "DD-PBE0": 0.2, "HISS": 0.21, "HSE06, relaxed": 0.62}}, {"hydrogen_is": "H on metal", "hydrogen": [{"nearest_O_Å": 2.59, "its_metals": "Ga at 1.57 Å (3 O), In at 2.40 Å (5 O)", "Bader_charge_e": -0.43}], "H's_wavenumbers_cm⁻¹": [1883, 711, 647], "film's_change": {"furthest_move": "O by 1.58 Å", "move_over_0.5_Å": "4 O", "bonds_broken": "3 In–O, 1 Ga–O and 1 Zn–O", "bonds_made": "2 Ga–O and 1 Zn–O"}, "atoms_within_3.5_Å_xyz": "H 0.00 0.00 0.00; Ga -0.03 -1.23 0.97; In -1.28 1.42 -1.45; O -0.80 -0.40 -2.43; Ga 0.07 -1.92 -1.83; O -1.67 1.98 0.57; O 0.10 -2.71 -0.16; O -1.68 -1.37 1.77; O 1.77 1.94 1.01; O 1.43 -1.31 2.09; O 0.62 2.47 -1.72; O -0.57 0.81 2.96; In -2.53 0.56 1.86; In -0.09 2.60 1.91; O 1.89 -1.76 -2.08", "formation_energy_eV": {"r²SCAN": 0.86, "HSE06": 0.73, "DD-PBE0": 0.31, "HISS": 0.44, "HSE06, relaxed": 0.7}}], "level_(+1/−1)_with_H⁻_alone_at_−1,_from_the_conduction_edge_eV": {"r²SCAN": 1.06, "HSE06": 0.87, "DD-PBE0": 0.45, "HISS": 0.54, "HSE06, relaxed": 0.84}, "methods_agree_on_its_sign": true, "lowest_hydroxyls_beside_two_trapped_electrons_at_charge_−1,_from_384_starts": [{"hydrogen_is": "a hydroxyl", "hydrogen": [{"nearest_O_Å": 0.974, "next_O_Å": 1.95, "between_those_O_Å": 2.82, "nearest_O's_metals": "Ga at 1.84 Å (4 O), Ga at 2.01 Å (6 O)", "Bader_charge_e": 0.62}], "trapped_electrons": {"of_the_highest_filled_level": "In with 4 O has 20% (and gains 0.65 e), In with 5 O has 16% (and gains 0.51 e)", "closest_of_those_metals": "In–In at 2.76 Å, against 3.53 in the perfect film"}, "H's_wavenumbers_cm⁻¹": [3541, 996, 614], "film's_change": {"furthest_move": "O by 3.01 Å", "move_over_0.5_Å": "5 O, 1 In, 1 Zn and 3 Ga", "bonds_broken": "2 In–O, 2 Ga–O and 3 Zn–O", "bonds_made": "3 Ga–O and 2 Zn–O"}, "atoms_within_3.5_Å_xyz": "H 0.00 0.00 0.00; O 0.07 0.60 -0.76; O -0.37 -1.81 0.64; Ga 0.37 2.41 -0.52; Ga -0.45 0.02 -2.61; O 0.77 2.26 1.29; Ga -1.14 -2.30 -1.03; O 1.98 -0.43 1.88; O -2.13 -0.83 -1.73; O 0.07 -1.89 -2.34; Ga -1.43 -1.60 2.17; Ga 3.05 0.73 0.89; In 1.75 -2.47 1.27; O 3.23 0.21 -0.93; O 1.37 0.18 -3.18; O -0.91 1.93 -2.76", "formation_energy_eV": {"r²SCAN": 0.63, "HSE06": 0.35, "DD-PBE0": -0.09, "HISS": -0.05, "HSE06, relaxed": 0.29}, "notes": ["The film doesn't go back once this form is undone, but in r²SCAN stays 1.03 eV over where it began, which could hide a gain of its own."]}, {"hydrogen_is": "a hydroxyl", "hydrogen": [{"nearest_O_Å": 1.001, "next_O_Å": 1.54, "between_those_O_Å": 2.5, "nearest_O's_metals": "Ga at 1.86 Å (5 O), Zn at 1.93 Å (4 O)", "Bader_charge_e": 0.64}], "trapped_electrons": {"of_the_highest_filled_level": "Ga with 3 O has 21% (and gains 0.68 e), Ga with 3 O has 18% (and gains 0.56 e)", "closest_of_those_metals": "Ga–Ga at 2.43 Å, against 3.20 in the perfect film"}, "H's_wavenumbers_cm⁻¹": [2986, 1162, 974], "film's_change": {"furthest_move": "O by 1.89 Å", "move_over_0.5_Å": "2 O and 1 Ga", "bonds_broken": "1 In–O, 2 Ga–O and 2 Zn–O", "bonds_made": "1 Zn–O"}, "atoms_within_3.5_Å_xyz": "H 0.00 0.00 0.00; O 0.18 -0.50 -0.85; O -0.28 0.20 1.50; Zn 0.46 -2.23 -0.06; Ga 1.30 0.37 -2.05; O 0.96 2.09 -1.38; Ga -2.07 0.31 1.82; O 2.41 0.25 1.50; Ga 1.12 1.40 2.26; Ga -0.87 2.28 -1.75; O -2.85 -0.87 0.69; O 0.34 -2.50 1.81; O 0.50 2.85 1.29; Ga -0.12 -1.11 2.97", "formation_energy_eV": {"r²SCAN": 0.74, "HSE06": 0.43, "DD-PBE0": -0.01, "HISS": -0.04, "HSE06, relaxed": 0.4}}, {"hydrogen_is": "a hydroxyl", "hydrogen": [{"nearest_O_Å": 0.977, "next_O_Å": 2.03, "between_those_O_Å": 2.96, "nearest_O's_metals": "In at 2.11 Å (5 O), In at 2.46 Å (6 O), In at 2.51 Å (5 O)", "Bader_charge_e": 0.6}], "trapped_electrons": {"of_the_highest_filled_level": "Ga with 3 O has 28% (and gains 0.86 e), Zn with 3 O has 18% (and gains 0.33 e)", "closest_of_those_metals": "Ga–Zn at 2.32 Å, against 3.50 in the perfect film"}, "H's_wavenumbers_cm⁻¹": [3524, 998, 726], "film's_change": {"furthest_move": "Ga by 1.92 Å", "move_over_0.5_Å": "3 Ga, 1 Zn and 9 O", "bonds_broken": "3 In–O, 5 Ga–O and 5 Zn–O", "bonds_made": "2 In–O, 3 Ga–O and 2 Zn–O"}, "atoms_within_3.5_Å_xyz": "H 0.00 0.00 0.00; O 0.33 -0.04 -0.92; O -0.48 0.77 1.82; In -0.59 1.44 -2.11; O 1.94 -1.48 1.14; O -0.21 -2.80 -0.02; Ga -1.26 -0.98 2.36; In 2.75 -0.43 -0.66; O -1.93 2.22 -0.27; Ga -2.15 1.48 1.39; In 0.31 -2.32 -1.97; O -2.80 -0.28 1.38", "formation_energy_eV": {"r²SCAN": 0.78, "HSE06": 0.55, "DD-PBE0": 0.13, "HISS": 0.17, "HSE06, relaxed": 0.52}, "notes": ["The film doesn't go back once this form is undone, but in r²SCAN stays 1.50 eV over where it began, which could hide a gain of its own."]}], "that_level_with_the_lower_of_H⁻_and_a_hydroxyl_beside_two_trapped_electrons_eV": {"r²SCAN": 0.97, "HSE06": 0.72, "DD-PBE0": 0.3, "HISS": 0.41, "HSE06, relaxed": 0.68}, "methods_agree_on_that_one's_sign": true, "notes": ["The defect was undone at 39 minima of charge +1, and the film gained under 0.05 eV at each."], "run_times": ["rough r²SCAN relaxations of a search, in our DFT code, 184 runs (174 to 175 atoms): 76 to 3,136 s each on 4 vCPUs (AMD EPYC, Intel Xeon).", "r²SCAN single points at the search's sites, with the search for lower states, in our DFT code, 3 runs (175 atoms): 453 to 10,331 s each on 8 vCPUs (Intel Xeon).", "r²SCAN single points at the search's sites, with the search for lower states, in our DFT code, 3 runs (175 atoms): 11 to 100 s each on one H100.", "r²SCAN relaxation and single point, in our DFT code, 15 runs (174 to 175 atoms): 213 to 1,245 s each on 8 vCPUs (AMD EPYC, AMD EPYC 9755, Intel Xeon).", "single points in HSE06, DD-PBE0, HISS, with the search for lower states, in our DFT code, 11 runs (175 atoms): 41 to 77 s each on one H100.", "HSE06 relaxation and single point, in our DFT code, 3 runs (175 atoms): 23 to 32 s each on one H100.", "single points in HSE06, DD-PBE0, HISS, with the search for lower states, in our DFT code, 17 runs (174 to 175 atoms): 658 to 3,944 s each on 16 vCPUs (AMD EPYC, AMD EPYC 9755, Intel Xeon).", "HSE06 relaxation and single point, in our DFT code, 10 runs (174 to 175 atoms): 415 to 2,235 s each on 16 vCPUs (AMD EPYC, AMD EPYC 9755, Intel Xeon).", "single points in r²SCAN, HSE06, DD-PBE0, HISS, with the search for lower states, in our DFT code (174 atoms): 2,927 s on 32 vCPUs (AMD EPYC).", "single points in HSE06, with the search for lower states, in our DFT code (174 atoms): 46 s on one H100.", "the whole cell's rough r²SCAN force constants, by finite differences, in our DFT code, 19 runs (175 atoms): 138 to 202 s each on one H100.", "r²SCAN saddle search and single point, in our DFT code, 15 runs (175 atoms): 186 to 1,062 s each on 8 vCPUs (AMD EPYC, Intel Xeon).", "HSE06 saddle search and single point, in our DFT code, 7 runs (175 atoms): 622 to 2,998 s each on 16 vCPUs (AMD EPYC, Intel Xeon).", "the whole cell's rough r²SCAN force constants, by finite differences, in our DFT code, 3 runs (175 atoms): 8,519 to 8,861 s each on 4 vCPUs (AMD EPYC).", "HSE06 saddle search and single point, in our DFT code, 8 runs (175 atoms): 28 to 66 s each on one H100.", "the molecule H₂ in each method, in our DFT code (2 atoms): 59 s on one H200.", "r²SCAN force constants by finite differences, in our DFT code, 12 runs (175 atoms): 335 to 1,033 s each on 8 vCPUs (AMD EPYC, AMD EPYC 9755, Intel Xeon)."]}